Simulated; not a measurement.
{"formula": "NdSBr", "space_group": "P2_1/c", "property": "quasiparticle band gap", "method": {"name": "G₀W₀ from r²SCAN, without phonons or spin–orbit coupling", "program": "our DFT code", "known_error": "In our tests on five crystals with 4f electrons in the core, to which it gave 4 to 7 eV, G₀W₀ from r²SCAN lay 0.4 to 2.2 eV above the measured gap, mostly an edge of absorption, which real 4f levels can lower."}, "notes": ["The 4f electrons of Nd are held in the core, so this is the gap between the other bands, and any 4f level inside it is missed. There is no harder PAW file with that core, so every run has the usual one for Nd.", "Excitons absorb light below this gap: by some tens of meV in a covalent semiconductor, by up to several tenths of an eV in an oxide, and by 1 to 4 eV where molecular ions or separate groups, such as NO₂⁻ or VO₄³⁻, hold them.", "Our DFT code gives the quasiparticle levels, and our own scripts extrapolate them in plane waves and k-points and interpolate them onto a denser mesh of k-points.", "Coordinates of k are in the reciprocal axes of the conventional cell.", "The remaining notes are on the crystal's structure and ground state.", "Nd is calculated as trivalent, with its 4f electrons held in the core, so their moment and levels are left out. Its PAW file is pslibrary's, regenerated with an added f projector that was set by agreement with VASP."], "caution": "Some of these results are doubtful; see the notes after them.", "structure": {"cell": {"a": 6.948, "b": 7.085, "c": 6.921, "beta": 99.15}, "sites": [["Nd", "4e", 0.1824, 0.036, 0.289], ["S", "4e", 0.0553, 0.7402, 0.5076], ["Br", "4e", 0.4137, 0.1126, 0.7154]], "relaxed_in": "r²SCAN+rVV10", "starting_structure": "a measured one from the Crystallography Open Database"}, "values": {"band_gap_eV": 4.23, "gap_type": "indirect, but nearly direct", "valence_top_at": "zone-boundary point k = (0, 0.5, 0)", "conduction_bottom_at": "Γ", "least_direct_gap_eV": 4.28, "least_direct_gap_at": "Γ", "numerical_error_eV": 0.06, "quasiparticle_weight_at_valence_top": 0.77, "quasiparticle_weight_at_conduction_bottom": 0.81, "gap_between_the_same_states_in_r²SCAN_eV": 2.96, "gap_between_the_same_states_with_bare_exchange_eV": 10.0}, "ground_state": {"method": "r²SCAN+rVV10", "program": "our DFT code", "energy_above_hull_meV_per_atom": 0, "band_gap_eV": 2.91, "magnetic_order_without_4f_moments": "none"}, "notes_on_the_results": {"notes": ["G₀W₀ starts from r²SCAN without rVV10, whose gap on this structure is 2.94 eV.", "Other k-points, in another valley or along a flat band, lie so near an edge in energy that whether the gap is direct is too close to tell. Taken at face value, the valence band is about as high at a point near k = (0.47, 0.33, 0) as at the zone-boundary point k = (0, 0.5, 0).", "In r²SCAN+rVV10 the valence-band top is at a point near k = (0.4, 0.33, 0), where G₀W₀'s band is too near its own top to tell which is higher.", "On 16 k-points, with the screening and the empty bands cut off at 100 eV, G₀W₀'s gap is an unconverged 4.07 eV. Extrapolating the mesh, from 8 and 16 points, changes that by −0.02 eV. Extrapolating the basis, by runs with harder PAW files and cutoffs of up to 260 eV on a coarser mesh, and by a remainder that is fitted to higher cutoffs in small cells, changes it by +0.19 eV. The numerical error is about ±0.06 eV, mostly from the basis."]}, "run_times": {"this_property": ["Our DFT code, G₀W₀@r²SCAN quasiparticle energies with their ground state, 4 runs (12 atoms): from 10 s (2 k-points, 812 bands, 100 eV screening cutoff) to 47 s (2 k-points, 1,687 bands, 165 eV screening cutoff) on 4 vCPUs (AMD EPYC), summing to 2.0 min.", "Our DFT code, G₀W₀@r²SCAN quasiparticle energies with their ground state, 2 runs (12 atoms): 35 s (16 k-points, 812 bands, 100 eV screening cutoff) and 60 s (2 k-points, 3,270 bands, 260 eV screening cutoff) on 16 vCPUs.", "Our DFT code, r²SCAN+rVV10 single point with band energies (12 atoms, 36 k-points, bands at 2 k-points): 7 s on 4 vCPUs (Intel Xeon 6975P-C).", "Together these used 34 vCPU-minutes."]}}